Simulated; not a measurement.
{"material": "amorphous SiO₂/largely crystalline HfO₂ with an oxide layer of 75% Tc and 25% Ge", "family": "dipole layers between amorphous silica and largely crystalline hafnia", "design": {"dopant": "Ge", "codopant": "Tc", "share": 75}, "added_cations_1e14_per_cm2": {"Ge": 1.81, "Tc": 5.44}, "method": "Learned potentials made this structure. NEP89 quenched the two films, and PET-MAD relaxed them, and then, with every mass set to 25 u, melted the middle of the stack at 5000 K, held it at 3200 K for 4.5 ps, cooled it to 1400 K in 9 ps and then to 100 K, and relaxed it. r²SCAN at 500 eV (PAW, Γ point, dipole correction) then relaxed it for up to 12 steps, towards 0.12 eV/Å. Atoms tagged 0 stayed where the potentials put them, and those tagged 2 moved as one body. The undoped stacks' and crystalline oxides' values were calculated beforehand in the DFT code, with the same PAW files. A threshold shift is the vacuum step of a blank, which is the same stack with a layer of HfO₂, less this stack's. In trials with Tc alone, no chain of bonds joined the silica to the hafnia in 8 of 11 cells. The shift of such a cell is that of two separate faces with the oxide between them, and not of a bonded gate stack.", "check_against_measurements": "This method missed its check: for six elements, differences between mean shifts were 0.32 V off, where 0.25 was allowed and predicting no change gives 0.44. That supports a large change's direction, and not its size. The other quantities are unchecked. No measured shift was compared for Ge. No measured shift was compared for Tc.", "limits": "There is no silicon channel, gate metal or fixed charge, and the layer was put at the interface by hand. The potentials have no explicit long-range electrostatics. PET-MAD's energies favour large dipoles more than r²SCAN's do, so it probably exaggerates differences between layers. The slab's free faces can set its gap. The melt's height is fixed by an assumed volume for each oxide, which the added thickness mostly repeats.", "note": "This is one small glass. Its step scatters from glass to glass by 0.6 to 1.2 V, depending on the layer, so only the mean of many is a prediction. A state's shares are as the DFT code divides it among the atoms, and another division would give other shares.", "zero_of_the_shifts": "The blank only adds HfO₂ to HfO₂, which should shift nothing, yet its vacuum step lies 0.26 ± 0.05 V from that of the stack with no layer, for an unknown cause. So the zero of these shifts is unsure by about that much, and those from the blank were mostly more negative than the measured ones.", "r2SCAN": {"vacuum_step_hafnia_less_silica_eV": -0.493, "slab_gap_eV": 1.001, "highest_filled_state_shares": {"O": 0.95, "Si": 0.0, "Hf": 0.05, "Tc": 0.0, "Ge": 0.0}, "lowest_empty_state_shares": {"O": 0.49, "Si": 0.0, "Hf": 0.0, "Tc": 0.49, "Ge": 0.02}, "threshold_shift_V": -1.203, "largest_force_left_eV_per_angstrom": 0.107, "dopants": {"Ge": {"effective_coordination_number": 4.35, "oxygen_bond_angstrom": 1.79, "share_of_its_oxygens_on_Si": 0.12, "share_of_its_oxygens_on_Hf": 0.12}, "Tc": {"effective_coordination_number": 3.79, "oxygen_bond_angstrom": 1.713, "share_of_its_oxygens_on_Si": 0.04, "share_of_its_oxygens_on_Hf": 0.21}}, "Si_O_Si_bridges": 47, "oxygens_on_one_Si": 2, "O_O_bonds": 0}, "structure_from_the_learned_potentials": {"cell_angstrom": [10.5, 10.5, 32.0], "elements": "O O O O O Si Si O O O O O O O Si O O Si O O O Si Si Si Si O O Si O O O Si O Si O O O O O O O Si O O O Si O Si O O Si Si O O Si O Si O O Si Si O O O Si O Si O O Si O Si O O O O Hf Hf O Hf Hf O O O O O O O O Hf O O Hf Hf O Hf O Hf Hf O O O Hf O Hf Hf O Hf O Hf O O O O Hf O Hf Hf O Hf O Hf O Hf O O O O O O O O O O O O O O O Hf Hf Hf O O O Tc O Tc O O O O O O O Ge Tc Tc O O O O O O O O O O O O O Tc O O Ge O Tc", "tags": "000100001100000111100001011101001111100100100110101111101101001110011110211212212211111222212122211111211222112122121222111211122212112221212112111111111111111111111111111111111", "positions_angstrom": [[8.595, 2.858, 5.417], [7.49, 2.323, 7.727], [4.572, 2.184, 8.011], [4.063, 8.556, 10.568], [8.938, 7.068, 8.668], [7.246, 3.088, 6.318], [4.482, 1.883, 6.422], [7.182, 4.684, 6.6], [7.726, 3.066, 11.882], [5.482, 10.312, 8.972], [0.291, 10.341, 8.081], [3.583, 8.041, 5.965], [9.866, 8.601, 6.375], [5.073, 6.066, 6.529], [10.054, 2.414, 6.019], [9.942, 4.651, 11.738], [1.871, 5.468, 12.205], [4.94, 1.342, 9.326], [2.963, 1.201, 12.81], [5.875, 2.416, 5.738], [7.478, 7.368, 6.567], [3.532, 6.531, 6.569], [8.811, 2.454, 8.649], [4.418, 8.164, 12.122], [6.568, 6.095, 7.104], [8.756, 3.754, 9.566], [3.568, 0.706, 10.031], [4.03, 2.384, 13.254], [2.935, 6.519, 8.089], [3.424, 4.94, 10.165], [10.207, 0.818, 5.681], [3.209, 9.513, 6.552], [3.858, 3.816, 12.506], [10.207, 8.846, 11.853], [4.16, 7.278, 17.676], [3.916, 2.606, 14.865], [8.994, 1.148, 9.577], [2.65, 5.409, 5.755], [6.499, 6.269, 8.725], [5.874, 2.191, 10.315], [4.184, 0.282, 6.177], [2.167, 3.931, 6.296], [0.964, 5.724, 9.781], [8.343, 9.506, 8.194], [10.048, 2.59, 7.629], [7.664, 6.829, 9.721], [5.544, 1.894, 12.928], [9.527, 10.202, 9.091], [7.787, 5.709, 10.895], [0.786, 3.398, 5.593], [3.401, 5.194, 11.781], [2.313, 10.247, 13.21], [10.042, 9.377, 10.349], [0.924, 9.734, 12.503], [0.545, 5.789, 11.363], [2.064, 4.099, 7.931], [4.01, 9.711, 9.453], [3.38, 9.037, 13.047], [1.741, 9.798, 5.957], [8.514, 4.257, 11.074], [8.673, 8.107, 7.399], [3.147, 9.31, 8.155], [0.055, 7.272, 11.79], [5.922, 8.639, 12.54], [7.279, 9.179, 11.805], [3.262, 2.797, 5.892], [2.335, 5.307, 9.001], [7.337, 8.245, 10.458], [7.16, 0.306, 11.635], [6.628, 1.848, 11.72], [8.732, 8.992, 12.56], [0.245, 10.005, 6.491], [3.903, 2.656, 26.516], [7.754, 9.688, 22.652], [4.931, 4.382, 20.996], [1.461, 2.655, 26.577], [8.886, 0.924, 22.388], [2.61, 4.405, 26.151], [9.11, 7.904, 24.562], [0.921, 9.551, 21.274], [0.022, 6.154, 25.053], [9.151, 9.66, 26.513], [4.974, 6.141, 22.913], [2.48, 6.158, 22.701], [6.066, 9.11, 18.967], [5.046, 9.641, 22.888], [9.789, 9.718, 15.298], [9.15, 2.659, 26.515], [6.709, 2.657, 26.57], [2.609, 0.905, 26.15], [6.39, 0.907, 24.752], [7.716, 6.138, 22.752], [7.856, 4.406, 26.144], [3.552, 4.379, 22.381], [1.461, 9.653, 26.576], [0.024, 2.656, 25.047], [9.113, 0.913, 24.559], [0.852, 2.854, 20.971], [3.752, 0.887, 22.477], [4.93, 7.872, 20.982], [2.479, 2.424, 22.164], [10.433, 0.874, 20.97], [2.61, 7.904, 26.153], [4.979, 2.635, 22.912], [1.012, 6.201, 21.25], [5.272, 6.157, 25.042], [6.386, 4.407, 24.753], [7.857, 7.906, 26.145], [6.993, 3.134, 16.426], [6.267, 2.655, 21.224], [3.862, 0.907, 24.565], [2.325, 0.232, 19.92], [6.71, 6.157, 26.568], [3.903, 9.659, 26.522], [8.8, 7.892, 22.452], [3.861, 7.911, 24.566], [3.596, 7.901, 22.42], [7.859, 0.907, 26.142], [1.138, 0.906, 24.761], [0.025, 9.654, 25.046], [10.256, 6.172, 22.888], [8.821, 4.399, 22.445], [3.534, 1.978, 17.639], [5.272, 2.656, 25.044], [3.727, 9.818, 17.769], [2.131, 4.506, 20.878], [10.259, 2.71, 22.825], [1.136, 4.407, 24.765], [1.463, 6.154, 26.583], [3.906, 6.157, 26.519], [10.266, 9.639, 22.929], [6.711, 9.658, 26.571], [1.075, 2.552, 18.905], [2.482, 9.794, 22.541], [9.108, 4.413, 24.56], [3.859, 4.411, 24.563], [9.151, 6.156, 26.524], [7.723, 2.615, 22.697], [1.138, 7.901, 24.764], [6.295, 9.63, 21.173], [5.272, 9.658, 25.047], [6.25, 6.116, 21.287], [7.407, 7.87, 20.967], [6.388, 7.908, 24.754], [8.675, 5.886, 18.863], [2.659, 0.5, 18.229], [6.166, 2.757, 19.04], [0.153, 0.632, 15.278], [2.193, 5.255, 14.758], [10.386, 4.607, 16.995], [1.252, 0.143, 17.337], [1.899, 7.338, 16.4], [9.738, 1.586, 16.548], [8.951, 2.908, 18.475], [3.47, 4.66, 16.933], [3.046, 3.086, 16.28], [5.778, 7.582, 18.164], [10.042, 6.122, 17.943], [6.714, 7.549, 16.776], [4.25, 6.539, 12.188], [10.212, 1.419, 13.879], [7.402, 4.383, 20.969], [6.194, 6.199, 19.115], [0.862, 6.392, 19.023], [9.748, 7.438, 16.954], [7.481, 0.906, 20.843], [7.29, 0.685, 17.586], [10.163, 7.97, 20.948], [2.154, 7.909, 20.928], [10.144, 4.483, 20.896], [1.87, 0.034, 14.793], [3.03, 6.205, 15.87], [1.36, 2.644, 16.126], [4.962, 0.874, 20.914], [0.095, 2.877, 17.516], [4.29, 6.926, 15.022], [7.36, 2.338, 17.86]]}, "structure_after_r2SCAN": {"cell_angstrom": [10.5, 10.5, 32.0], "elements": "O O O O O Si Si O O O O O O O Si O O Si O O O Si Si Si Si O O Si O O O Si O Si O O O O O O O Si O O O Si O Si O O Si Si O O Si O Si O O Si Si O O O Si O Si O O Si O Si O O O O Hf Hf O Hf Hf O O O O O O O O Hf O O Hf Hf O Hf O Hf Hf O O O Hf O Hf Hf O Hf O Hf O O O O Hf O Hf Hf O Hf O Hf O Hf O O O O O O O O O O O O O O O Hf Hf Hf O O O Tc O Tc O O O O O O O Ge Tc Tc O O O O O O O O O O O O O Tc O O Ge O Tc", "tags": "000100001100000111100001011101001111100100100110101111101101001110011110211212212211111222212122211111211222112122121222111211122212112221212112111111111111111111111111111111111", "positions_angstrom": [[8.595, 2.858, 5.417], [7.49, 2.323, 7.727], [4.572, 2.184, 8.011], [4.102, 8.522, 10.543], [8.938, 7.068, 8.668], [7.246, 3.088, 6.318], [4.482, 1.883, 6.422], [7.182, 4.684, 6.6], [7.731, 3.046, 11.872], [5.499, 10.296, 8.945], [0.291, 10.341, 8.081], [3.583, 8.041, 5.965], [9.866, 8.601, 6.375], [5.073, 6.066, 6.529], [10.054, 2.414, 6.019], [9.956, 4.62, 11.734], [1.878, 5.473, 12.234], [4.954, 1.323, 9.311], [2.975, 1.108, 12.755], [5.875, 2.416, 5.738], [7.478, 7.368, 6.567], [3.532, 6.531, 6.569], [8.811, 2.454, 8.649], [4.445, 8.096, 12.092], [6.568, 6.095, 7.104], [8.754, 3.756, 9.561], [3.595, 0.68, 10.025], [4.018, 2.295, 13.242], [2.935, 6.519, 8.089], [3.404, 4.902, 10.174], [10.207, 0.818, 5.681], [3.209, 9.513, 6.552], [3.816, 3.748, 12.526], [10.204, 8.817, 11.838], [4.21, 6.624, 17.767], [3.909, 2.384, 14.862], [8.999, 1.149, 9.577], [2.65, 5.409, 5.755], [6.499, 6.269, 8.725], [5.895, 2.168, 10.294], [4.184, 0.282, 6.177], [2.167, 3.931, 6.296], [0.972, 5.721, 9.791], [8.343, 9.506, 8.194], [10.048, 2.59, 7.629], [7.67, 6.817, 9.718], [5.544, 1.862, 12.899], [9.527, 10.202, 9.091], [7.806, 5.701, 10.892], [0.786, 3.398, 5.593], [3.396, 5.138, 11.795], [2.342, 10.159, 13.169], [10.036, 9.365, 10.341], [0.939, 9.679, 12.479], [0.554, 5.768, 11.373], [2.064, 4.099, 7.931], [4.036, 9.69, 9.443], [3.392, 8.936, 13.022], [1.741, 9.798, 5.957], [8.522, 4.244, 11.075], [8.673, 8.107, 7.399], [3.147, 9.31, 8.155], [0.036, 7.243, 11.776], [5.937, 8.594, 12.529], [7.287, 9.155, 11.801], [3.262, 2.797, 5.892], [2.335, 5.307, 9.001], [7.34, 8.232, 10.448], [7.161, 0.279, 11.623], [6.636, 1.824, 11.705], [8.736, 8.972, 12.553], [0.245, 10.005, 6.491], [4.015, 1.983, 26.65], [7.87, 9.024, 22.786], [5.055, 3.708, 21.131], [1.573, 1.982, 26.71], [9.013, 0.253, 22.515], [2.722, 3.731, 26.285], [9.222, 7.231, 24.696], [1.032, 8.885, 21.381], [0.134, 5.481, 25.186], [9.263, 8.986, 26.646], [5.086, 5.466, 23.038], [2.595, 5.489, 22.835], [6.104, 8.426, 19.071], [5.16, 8.968, 23.022], [9.932, 9.449, 15.175], [9.262, 1.986, 26.649], [6.821, 1.984, 26.703], [2.721, 0.231, 26.284], [6.502, 0.234, 24.885], [7.829, 5.469, 22.874], [7.968, 3.733, 26.277], [3.678, 3.71, 22.514], [1.573, 8.98, 26.709], [0.136, 1.983, 25.18], [9.225, 0.24, 24.692], [0.976, 2.191, 21.116], [3.886, 0.226, 22.628], [5.05, 7.198, 21.121], [2.608, 1.741, 22.271], [10.566, 0.214, 21.081], [2.722, 7.23, 26.286], [5.103, 1.969, 23.044], [1.143, 5.532, 21.395], [5.384, 5.484, 25.176], [6.498, 3.734, 24.886], [7.969, 7.232, 26.278], [6.994, 2.4, 16.555], [6.393, 1.983, 21.379], [3.974, 0.234, 24.698], [2.403, -0.392, 19.867], [6.822, 5.484, 26.702], [4.015, 8.986, 26.656], [8.921, 7.222, 22.58], [3.973, 7.237, 24.699], [3.713, 7.238, 22.552], [7.971, 0.234, 26.276], [1.25, 0.232, 24.894], [0.137, 8.981, 25.179], [10.369, 5.5, 23.014], [8.942, 3.735, 22.57], [3.559, 1.409, 17.572], [5.384, 1.983, 25.177], [3.769, 9.244, 17.712], [2.253, 3.836, 21.011], [10.386, 2.046, 22.939], [1.248, 3.734, 24.899], [1.575, 5.481, 26.717], [4.018, 5.484, 26.653], [10.389, 8.967, 23.041], [6.823, 8.984, 26.704], [1.152, 1.935, 18.988], [2.603, 9.158, 22.607], [9.22, 3.739, 24.694], [3.971, 3.737, 24.696], [9.263, 5.483, 26.658], [7.847, 1.942, 22.835], [1.25, 7.228, 24.897], [6.412, 8.96, 21.324], [5.384, 8.984, 25.18], [6.367, 5.446, 21.424], [7.526, 7.209, 21.094], [6.5, 7.234, 24.887], [8.789, 5.486, 19.122], [2.698, -0.085, 18.189], [6.21, 2.043, 19.169], [0.203, 0.418, 15.262], [2.229, 4.836, 14.834], [10.347, 4.08, 17.175], [1.279, -0.413, 17.323], [2.03, 6.965, 16.443], [9.742, 1.146, 16.632], [8.969, 2.33, 18.64], [3.4, 4.179, 17.049], [3.032, 2.626, 16.337], [5.836, 6.906, 18.272], [10.121, 5.612, 18.137], [6.796, 6.859, 16.9], [4.284, 6.473, 12.168], [10.182, 1.273, 13.936], [7.526, 3.704, 21.088], [6.252, 5.538, 19.237], [1.017, 5.786, 19.126], [9.898, 6.914, 17.113], [7.614, 0.238, 20.969], [7.456, 0.004, 17.762], [10.282, 7.299, 21.068], [2.274, 7.24, 21.062], [10.264, 3.818, 21.009], [1.937, -0.081, 14.765], [3.096, 5.756, 15.958], [1.334, 2.173, 16.21], [5.083, 0.199, 21.051], [0.095, 2.369, 17.696], [4.4, 6.404, 15.114], [7.418, 1.661, 18.002]]}, "run_times": ["melt and quench of 2 cells with the learned potential PET-MAD, 64 runs (177 atoms): 2,318 to 9,558 s each on 4 vCPUs (AMD EPYC, Intel Xeon).", "r²SCAN relaxation, 124 runs (177 atoms): 171 to 2,116 s each on 16 vCPUs (AMD EPYC, Intel Xeon).", "HSE06 single point, 3 runs (177 atoms): 938 to 993 s each on 16 vCPUs (AMD EPYC)."]}